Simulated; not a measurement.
{"formula": "AgCu2SbS4", "space_group": "I-42m", "property": "point defect", "of": {"defect": "Sr on Ag's site"}, "method": {"name": "r²SCAN supercell at one k-point, searched from several starting structures in PBEsol, corrected for its size, and set against HSE06's band edges", "program": "VASP 6.6.1, with our DFT code for the band edges and the permittivity, and pydefect 0.10.1 for the correction", "known_error": "Twenty donors' levels were 0.15 eV from measured ones on average, but the seven deeper than 0.1 eV were 0.4 off and the worst 1.4; formation energies were 0.5 eV off for Schottky and Frenkel pairs, nearly all in halides, and a like calculation of neutral oxygen vacancies was 0.8 eV off; those tests had no host whose gap r²SCAN closes."}, "notes": ["Charges from +1 to −1 were calculated, in a supercell of 48 atoms whose images lie 10.3 Å apart. There, at one mean-value k-point, away from Γ, VASP relaxed eleven defect structures with PBEsol, and then, with r²SCAN, the best at each charge that the defect held. A relaxation stops, often at its first step in the second functional, once it is predicted to gain under 4 meV more in the first or 8 meV in the second, and that gain is counted. One that runs out of steps may have up to 50 meV left. The size correction (after Kumagai and Oba) uses a static permittivity of 14.9 to 19.5 by axis, from our DFT code's perturbation theory with r²SCAN. That functional gives this crystal next to no gap, so the permittivity is a rough one, from a coarse k-mesh that avoids the points of high symmetry.", "The values leave out spin–orbit coupling.", "The remaining notes are on the crystal's structure and ground state.", "r²SCAN puts Cu's and Ag's filled d levels too high, so such a compound's gap is typically 0.6 to 1.1 eV too narrow, and can close."], "caution": "Some of these results are doubtful; see the notes after them.", "structure": {"cell": {"a": 5.579, "c": 10.71}, "sites": [["Ag", "2a", 0, 0, 0], ["Cu", "4d", 0, 0.5, 0.25], ["Sb", "2b", 0, 0, 0.5], ["S", "8i", 0.2402, 0.2402, 0.3603]], "relaxed_in": "r²SCAN", "starting_structure": "a calculated one from the Alexandria database"}, "values": {"host_band_gap_eV": 0.71, "stable_charges": [1, 0], "transition_levels": [{"charges": "+1/0", "above_valence_band_eV": 0.7, "below_conduction_band_eV": 0.01, "kind": "shallow donor"}], "formation_energy_with_fermi_level_at_valence_band_top_eV": {"+1": 1.11, "0": 1.81}, "formation_energy_with_fermi_level_in_mid_gap_eV": 1.46, "growth_for_these_energies": {"favours_the_defect": "most", "chemical_potentials_from_elements_at_0_K_eV": {"Sr": -5.05, "Ag": -0.22}, "in_equilibrium_with": ["the phases into which the crystal would decompose, in its place", "solid AgS₂ (structure by analogy)", "solid Ag₃SbS₃ from the Materials Project", "solid Cu₉Sb₄S₁₂ (structure by analogy)", "solid CuS from our own calculations", "solid Sr₆Sb₆S₁₇ from the Materials Project"]}}, "ground_state": {"method": "r²SCAN", "program": "our DFT code", "energy_above_hull_meV_per_atom": 18, "magnetic_order": "none"}, "notes_on_the_results": {"notes": ["Aligned by the mean electrostatic potential, HSE06's valence-band top lies 0.56 eV below r²SCAN's, and its conduction-band bottom 0.14 eV above r²SCAN's, whose gap is 0.00 eV with the supercell's settings. Since its bands meet or nearly do, r²SCAN's edges needn't be the same states as HSE06's, so whatever rests on them is rough. Unless it is said below, a deep level stays put while those edges move, so its depth changes by that edge's shift.", "The level (+1/0) is shallow: no deeper state of its electron was found by a search that began in PBEsol, and a hydrogen-like model with a calculated band mass of 0.098 free-electron masses binds it by under 0.01 eV.", "At a charge of +1, it has 4 S at 2.79 to 2.87 Å, where Ag had 4 S at 2.54 Å, and lies 0.3 Å off the site.", "These energies put the crystal 18 meV per atom above its competing phases of other formulas, which is within the functional's error, so it is taken as level with them, which narrows the chemical potentials' range or fixes them.", "At a charge of −1 the extra electrons spread widely from each of the search's usual starting structures that settled in PBEsol, whose conduction band lies too low. So four distorted starting structures were relaxed again at a k-point where that band lies 0.16 eV higher. The lowest structure that kept those electrons localised gave no such state back at the usual k-point, with its atoms held. A DX centre isn't ruled out.", "With so narrow a gap in r²SCAN the bands are far from parabolic, so the band mass is rough, and so is a shallow level's depth. Only the nearest neighbours are listed, so longer bonds may be left out."]}, "run_times": {"this_property": ["Our DFT code, r²SCAN single point (8 atoms, 75 k-points): 9 s on 4 vCPUs (AMD EPYC).", "Our DFT code, HSE06 single point with band energies, 2 runs (8 atoms, 5×5×5 k-mesh): 37 s (bands at 2 k-points) and 1.8 min (bands at 3 k-points) on 16 vCPUs (AMD EPYC).", "Our DFT code, HSE06 single point (8 atoms, 5×5×5 k-mesh): 39 s on 16 vCPUs (AMD EPYC).", "Our DFT code, r²SCAN single point with band energies (8 atoms, 147 k-points, bands at 4 k-points): 6 s on 4 vCPUs (AMD EPYC 9R45).", "Our DFT code, r²SCAN DFPT permittivity and Born charges with their ground state (8 atoms, 75 k-points): 9.4 min on 4 vCPUs (Intel Xeon 6975P-C).", "Our DFT code, r²SCAN DFPT Γ-point phonons with their ground state (8 atoms, 75 k-points): 47 min on 4 vCPUs (Intel Xeon Platinum 8259CL).", "pydefect, finite-size charge corrections, 10 runs: 2 s each on 4 vCPUs, summing to 20 s.", "Its runs, timed or not, include those on the perfect crystal, and any on an element, but not those behind its hull of competing phases."]}}